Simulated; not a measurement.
{"formula": "Cm(BF4)3", "space_group": "P6_3/m", "property": "relaxed structure and formation energy", "method": {"name": "r²SCAN", "program": "dft", "known_error": "On compounds of Pa to Cm in our tests, with or without rVV10, it missed over 50 measured formation enthalpies by 0.07 to 0.08 eV per atom and 147 volumes by 2.2% on average."}, "notes": ["DFT took every step of the relaxation. No distortion of lower symmetry was looked for, except any that an order of spins or orbitals brings, so the crystal may be unstable against one.", "The values with spin–orbit coupling rest on a further run, with no atom moved and the spins started along c. All the others leave it out. With Pa to Cm we haven't tested the coupling's effect on the formation energy against measurement, and it can differ much between functionals and between programs.", "The hull is built from a list of measured and predicted phases of these elements, in the same method. Most of those were relaxed by a learned potential and then loosely by DFT, which in a few left the potential's cell as it was.", "In our tests the cohesive energies of Th to Cm missed by up to 1 eV per atom.", "The density takes Cm's mass number as 247.", "A label such as F1 counts that element's sites, in the structure's order.", "Our list of phases has no other structure of this formula, so none was compared.", "Nearly all the compounds of Cm from which the hull is built are copies of like elements' compounds, so a missing competing phase is likelier than usual.", "Curium has no stable isotope, so this crystal is radioactive.", "The gap of a halide in r²SCAN is typically 25 to 35% too narrow, by our tests.", "With spin–orbit coupling a gap in r²SCAN is usually too narrow, so it needn't be nearer the real one than the gap without.", "r²SCAN can choose the wrong magnetic order, or give one to a crystal that really has none."], "caution": "Some of these results are doubtful; see the notes after them.", "values": {"formation_energy_eV_per_atom": -3.369, "energy_above_hull_meV_per_atom": 0, "cohesive_energy_eV_per_atom": 5.43, "band_gap_eV": 5.1, "gap_is_direct": false, "least_direct_gap_eV": 6.08, "density_g_per_cm3": 4.16, "volume_Å3_per_atom": 12.67, "magnetic_order": "ferromagnetic", "kind_of_order_is_decided_in_this_method": false, "net_moment_μB_per_formula_unit": 7.0, "formation_energy_with_spin_orbit_eV_per_atom": -3.361, "band_gap_with_spin_orbit_eV": 4.02, "dimensions_of_bonding": 3, "is_polar": false, "nearest_neighbours_Å": {"B–F": 1.33, "Cm–F": 2.4}, "neighbours": {"Cm": "9 F (6 at 2.40 and 3 at 2.41 Å) [CmF₉ tricapped trigonal prism]", "B": "4 F (1 at 1.33 and 3 at 1.43 Å)", "F1": "1 B at 1.43 Å and 1 Cm at 2.41 Å", "F2": "1 B at 1.33 Å", "F3": "1 B at 1.43 Å and 1 Cm at 2.40 Å"}, "lowest_mixture_of_other_formulas": [{"formula": "BF3", "space_group": "P2_1/c", "share_of_atoms": 0.75, "formation_energy_eV_per_atom": -2.998, "structure_is_from": "the Materials Project"}, {"formula": "CmF3", "space_group": "Pnma", "share_of_atoms": 0.25, "formation_energy_eV_per_atom": -4.27, "structure_is_by_analogy": true}], "energy_above_that_mixture_meV_per_atom": -53}, "structure": {"cell": {"a": 9.004, "c": 5.773}, "sites": [["Cm", "2c", "1/3", "2/3", 0.25], ["B", "6h", 0.3835, 0.0925, 0.25], ["F", "6h", 0.0276, 0.4715, 0.25], ["F", "6h", 0.2133, 0.0154, 0.25], ["F", "12i", 0.2001, 0.742, 0.5522]], "relaxed_in": "r²SCAN", "before_relaxation": {"source": "a guess, made by putting other elements into another crystal's structure, with its cell estimated from like compounds, by learned potentials and a fit to DFT's volumes", "space_group": "P6_3/m", "cell": {"a": 9.214, "c": 5.844}, "sites": [["Cm", "2c", "1/3", "2/3", 0.25], ["B", "6h", 0.3881, 0.0925, 0.25], ["F", "6h", 0.0341, 0.4702, 0.25], ["F", "6h", 0.2226, 0.0279, 0.25], ["F", "12i", 0.1964, 0.7294, 0.5538]]}}, "notes_on_the_results": {"notes": ["The lowest orders that were compared lie within 1 meV per magnetic atom of each other, so in this method the crystal would order only below about 10 K, if at all, unless other pairs of spins couple more strongly.", "Through its 9 F, Cm shares corners with 9 B. Through its 4 F, B shares corners with 3 Cm.", "The formation energy is relative to antiferromagnetic distorted double hcp Cm, α-rhombohedral B and F₂ molecules.", "The relaxed crystal is itself among the listed phases, one built by analogy with a form of PuB₃F₁₂.", "The magnetic order is undecided, since the lowest states are too close to rank with confidence.", "The band gap runs from the top of the valence bands at A in the majority spin to the bottom of the conduction bands at Γ in the other. The least direct gap within one spin lies at Γ."]}, "run_times": {"relaxation_and_ground_state": ["r²SCAN single point, 3 runs (32 atoms, 36 k-points, spin-polarised): from 55 s (light settings) to 73 s on 4 vCPUs (Intel Xeon), summing to 3.2 min.", "r²SCAN single point, 6 runs (spin-polarised): from 19 s (64 atoms, 18 k-points, light settings) to 46 s (32 atoms, 112 k-points) on 16 vCPUs, summing to 3.0 min.", "r²SCAN relaxation (32 atoms, 36 k-points, spin-polarised, 12 steps): 95 s on 16 vCPUs (AMD EPYC).", "r²SCAN single point with band energies, 3 runs (32 atoms, spin-polarised): from 14 s (36 k-points, bands at 12 k-points) to 74 s (112 k-points, bands at 33 k-points) on 16 vCPUs, summing to 1.9 min.", "r²SCAN+SOC single point with band energies, 2 runs (32 atoms, 36 k-points): 4.7 min (bands at 12 k-points) and 26 min (with a search for the band edges over many further k-points) on 16 vCPUs (Intel Xeon).", "Together these used 10 vCPU-hours."]}}